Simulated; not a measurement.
{"formula": "Sr2MgCu3Sn4", "space_group": "P-4m2", "property": "Bader charges", "method": {"name": "r²SCAN, with Bader's analysis of the density", "program": "our DFT code", "known_error": "In our tests on over 100 crystals, our DFT code's and VASP's mean charges of an element differed by 0.01 e in the median, and by about 0.3 e at most, in perchlorates, where our DFT code's match a calculation with all the electrons."}, "notes": ["Sites are numbered by element in the order of the structure's list, and are given only where an element's atoms differ by 0.05 e or more.", "A Bader charge is not an oxidation state: in a salt it's usually smaller, and in an alloy it also counts how the atoms share the space.", "Our own script averages the atoms' charges, and gives any maximum of the density on a bond between two like atoms of a non-metal or metalloid to those atoms.", "Electrons between the atoms, as in an electride, count as an atom's unless the density has a maximum there.", "The values leave out spin–orbit coupling."], "values": {"mean_charges_e": {"Sr": 1.39, "Mg": 1.49, "Cu": -0.44, "Sn": -0.74}, "charges_of_unlike_sites_e": {"Sn1": -0.2, "Sn2": -0.2, "Sn3": -1.27}, "mean_basin_volumes_Å3": {"Sr": 19.9, "Mg": 7.2, "Cu": 19.6, "Sn": 31.8}}, "structure": {"cell": {"a": 4.523, "c": 11.391}, "sites": [["Sr", "2g", 0, 0.5, 0.2546], ["Mg", "1a", 0, 0, 0], ["Cu", "1b", 0.5, 0.5, 0], ["Cu", "2g", 0, 0.5, 0.6296], ["Sn", "1c", 0.5, 0.5, 0.5], ["Sn", "1d", 0, 0, 0.5], ["Sn", "2g", 0, 0.5, 0.8571]], "relaxed_in": "r²SCAN", "starting_structure": "a calculated one from the Alexandria database"}, "ground_state": {"method": "r²SCAN", "program": "our DFT code", "energy_above_hull_meV_per_atom": 36, "magnetic_order": "none"}, "run_times": {"this_property": ["Our DFT code, r²SCAN single point with Bader charges (10 atoms, 384 k-points): 71 s on 4 vCPUs (Intel Xeon)."]}}